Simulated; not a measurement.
{"material": "amorphous SiO₂/largely crystalline HfO₂ with an oxide layer of 75% Pa and 25% Eu", "family": "dipole layers between amorphous silica and largely crystalline hafnia", "design": {"dopant": "Pa", "codopant": "Eu", "share": 25}, "added_cations_1e14_per_cm2": {"Eu": 1.81, "Pa": 5.44}, "method": "Learned potentials made this structure. NEP89 quenched the two films, and PET-MAD relaxed them, and then, with every mass set to 25 u, melted the middle of the stack at 5000 K, held it at 3200 K for 4.5 ps, cooled it to 1400 K in 9 ps and then to 100 K, and relaxed it. r²SCAN in VASP at 420 eV (PAW, Γ point, dipole correction) then relaxed it for up to 12 steps, towards 0.12 eV/Å. Atoms tagged 0 stayed where the potentials put them, and those tagged 2 moved as one body. A threshold shift is the vacuum step of a blank, which is the same stack with a layer of HfO₂, less this stack's. The learned potential is poor for open 4f shells, so it melted Y in place of Eu, and only the DFT relaxation tells the two apart. There Eu is trivalent, with its 4f electrons held in the core, so their levels are left out of the gap. Our DFT code has no PAW file of Eu, Gd or Yb with 4f in the core, so VASP calculated these cells. The undoped ones are our DFT code's.", "check_against_measurements": "This method missed its check: for six elements, differences between mean shifts were 0.32 V off, where 0.25 was allowed and predicting no change gives 0.44. That supports a large change's direction, and not its size. The other quantities are unchecked. No measured shift was compared for Eu. No measured shift was compared for Pa.", "limits": "There is no silicon channel, gate metal or fixed charge, and the layer was put at the interface by hand. The potentials have no explicit long-range electrostatics. PET-MAD's energies favour large dipoles more than r²SCAN's do, so it probably exaggerates differences between layers. The slab's free faces can set its gap. The melt's height is fixed by an assumed volume for each oxide, which the added thickness mostly repeats.", "note": "This is one small glass. Its step scatters from glass to glass by 0.6 to 1.2 V, depending on the layer, so only the mean of many is a prediction. A state's shares are of its weight inside VASP's PAW spheres, and another division would give other shares.", "zero_of_the_shifts": "The blank only adds HfO₂ to HfO₂, which should shift nothing, yet its vacuum step lies 0.26 ± 0.05 V from that of the stack with no layer, for an unknown cause. So the zero of these shifts is unsure by about that much, and those from the blank were mostly more negative than the measured ones.", "threshold_shift_of_all_cells_V": {"mean": -0.34, "standard_error": 0.055, "cells": 128, "mean_from_the_stack_with_no_layer": -0.075}, "r2SCAN": {"vacuum_step_hafnia_less_silica_eV": -0.947, "slab_gap_eV": 2.851, "highest_filled_state_shares": {"O": 0.79, "Si": 0.0, "Hf": 0.04, "Pa": 0.17, "Eu": 0.01}, "lowest_empty_state_shares": {"O": 0.01, "Si": 0.0, "Hf": 0.0, "Pa": 0.98, "Eu": 0.0}, "threshold_shift_V": -0.749, "largest_force_left_eV_per_angstrom": 0.196, "dopants": {"Eu": {"effective_coordination_number": 6.84, "oxygen_bond_angstrom": 2.331, "share_of_its_oxygens_on_Si": 0.4, "share_of_its_oxygens_on_Hf": 0.47}, "Pa": {"effective_coordination_number": 5.27, "oxygen_bond_angstrom": 2.183, "share_of_its_oxygens_on_Si": 0.27, "share_of_its_oxygens_on_Hf": 0.54}}, "Si_O_Si_bridges": 43, "oxygens_on_one_Si": 10, "O_O_bonds": 0}, "structure_from_the_learned_potentials": {"cell_angstrom": [10.5, 10.5, 30.0], "elements": "O O O O O Si Si O O O O O O O Si O O Si O O O Si Si Si Si O O Si O O O Si O Si O O O O O O O Si O O O Si O Si O O Si Si O O Si O Si O O Si Si O O O Si O Si O O Si O Si O O O O Hf Hf O Hf Hf O O O O O O O O Hf O O Hf Hf O Hf O Hf Hf O O O Hf O Hf Hf O Hf O Hf O O O O Hf O Hf Hf O Hf O Hf O Hf O O O O O O O O O O O O O O O Hf Hf Hf O O Pa O O Pa Pa O O Pa O O O O Eu O O O O Pa O O O Pa O O Eu O", "tags": "00010000110000011110000101110100111110010010011010111110110100111001111021121221221111122221212221111121122211212212122211121112221211222121211211111111111111111111111111", "positions_angstrom": [[8.595, 2.858, 5.394], [7.49, 2.323, 7.704], [4.572, 2.184, 7.988], [4.927, 5.717, 12.242], [8.938, 7.068, 8.645], [7.246, 3.088, 6.295], [4.482, 1.883, 6.399], [7.182, 4.684, 6.577], [0.417, 9.33, 13.119], [3.735, 10.149, 10.518], [0.291, 10.341, 8.058], [3.583, 8.041, 5.942], [9.866, 8.601, 6.352], [5.073, 6.066, 6.506], [10.054, 2.414, 5.996], [1.043, 5.797, 9.789], [7.4, 4.815, 14.534], [4.44, 2.536, 9.524], [5.113, 3.302, 14.309], [5.875, 2.416, 5.715], [7.478, 7.368, 6.544], [3.532, 6.531, 6.546], [8.811, 2.454, 8.626], [3.905, 6.212, 11.123], [6.568, 6.095, 7.081], [8.752, 3.613, 9.757], [1.754, 8.338, 10.139], [3.113, 0.96, 11.298], [2.935, 6.519, 8.067], [3.573, 4.955, 10.012], [10.207, 0.818, 5.658], [3.209, 9.513, 6.53], [7.89, 2.199, 14.285], [9.866, 8.811, 11.987], [1.724, 0.783, 14.518], [7.584, 0.866, 18.788], [8.991, 1.138, 9.502], [2.65, 5.409, 5.732], [6.499, 6.269, 8.702], [5.664, 2.688, 10.426], [4.184, 0.282, 6.154], [2.167, 3.931, 6.273], [2.456, 6.481, 11.855], [8.343, 9.506, 8.171], [10.048, 2.59, 7.606], [7.673, 6.821, 9.7], [3.016, 2.096, 10.098], [9.527, 10.202, 9.068], [8.07, 5.783, 10.843], [0.786, 3.398, 5.57], [8.438, 3.723, 13.721], [1.753, 10.241, 13.296], [9.834, 9.51, 10.505], [4.198, 7.566, 10.216], [1.235, 6.989, 10.905], [2.064, 4.099, 7.908], [3.247, 8.826, 9.709], [9.726, 4.032, 14.883], [1.741, 9.798, 5.934], [8.452, 4.263, 11.217], [8.673, 8.107, 7.376], [3.147, 9.31, 8.132], [10.376, 7.283, 11.676], [8.446, 9.552, 16.077], [6.975, 9.043, 11.793], [3.262, 2.797, 5.869], [2.335, 5.307, 8.978], [7.118, 8.137, 10.434], [7.322, 3.633, 12.236], [4.788, 9.178, 13.852], [8.386, 8.785, 12.623], [0.245, 10.005, 6.468], [3.98, 2.701, 24.539], [4.8, 2.681, 20.944], [3.207, 9.447, 13.401], [1.538, 2.7, 24.6], [8.981, 0.956, 20.385], [2.688, 4.45, 24.174], [9.188, 7.949, 22.586], [1.188, 9.78, 19.136], [0.099, 6.199, 23.076], [9.229, 9.705, 24.536], [5.101, 6.243, 20.891], [10.006, 6.321, 16.458], [2.146, 5.874, 17.505], [2.64, 6.139, 20.857], [7.477, 6.301, 16.929], [9.228, 2.704, 24.538], [6.787, 2.702, 24.593], [2.687, 0.949, 24.173], [6.468, 0.952, 22.775], [5.072, 9.646, 20.888], [7.934, 4.451, 24.167], [3.88, 4.51, 20.498], [1.538, 9.698, 24.599], [0.101, 2.701, 23.07], [9.19, 0.958, 22.582], [0.785, 2.668, 18.565], [3.736, 0.862, 20.48], [10.378, 9.672, 20.895], [5.075, 0.975, 19.047], [5.632, 0.041, 14.268], [2.687, 7.948, 24.176], [6.027, 9.879, 17.128], [1.266, 5.922, 19.402], [5.349, 6.202, 23.066], [6.464, 4.452, 22.776], [7.934, 7.951, 24.168], [2.575, 9.685, 20.657], [6.335, 2.648, 19.068], [3.94, 0.952, 22.588], [7.714, 2.675, 20.617], [6.788, 6.202, 24.591], [3.981, 9.704, 24.545], [8.946, 8.022, 20.441], [3.939, 7.956, 22.589], [3.653, 7.911, 20.502], [7.937, 0.952, 24.165], [1.216, 0.951, 22.784], [0.103, 9.699, 23.069], [7.636, 4.346, 18.796], [8.934, 4.442, 20.444], [7.903, 6.244, 20.511], [5.35, 2.701, 23.067], [10.241, 4.613, 18.827], [2.21, 1.248, 19.224], [4.75, 7.976, 18.737], [1.214, 4.452, 22.788], [1.54, 6.199, 24.606], [3.983, 6.202, 24.542], [10.378, 6.254, 20.908], [6.788, 9.702, 24.594], [3.941, 1.56, 12.536], [9.547, 2.737, 17.29], [9.185, 4.458, 22.583], [3.936, 4.456, 22.586], [9.229, 6.201, 24.547], [6.742, 2.658, 17.003], [1.216, 7.946, 22.787], [8.789, 7.894, 17.098], [5.349, 9.702, 23.07], [6.324, 9.783, 19.19], [10.074, 8.229, 18.67], [6.465, 7.953, 22.777], [8.461, 4.321, 16.724], [2.082, 7.81, 19.152], [7.553, 8.155, 18.747], [1.185, 5.191, 15.663], [3.224, 2.258, 15.07], [6.805, 0.085, 11.503], [2.736, 4.395, 14.459], [5.158, 5.391, 14.4], [5.076, 4.317, 18.931], [10.293, 2.699, 20.763], [2.22, 9.46, 17.263], [2.037, 7.102, 15.256], [6.312, 6.213, 18.918], [1.681, 3.18, 16.722], [4.705, 8.046, 15.022], [5.702, 8.482, 12.679], [4.645, 5.75, 16.273], [3.276, 7.784, 16.825], [10.3, 0.793, 18.832], [2.148, 4.005, 19.582], [7.807, 9.719, 20.707], [7.01, 0.694, 16.002], [9.536, 4.148, 12.446], [1.673, 0.554, 11.865], [6.14, 1.803, 12.528], [4.369, 1.418, 16.299]]}, "structure_after_r2SCAN": {"cell_angstrom": [10.5, 10.5, 30.0], "elements": "O O O O O Si Si O O O O O O O Si O O Si O O O Si Si Si Si O O Si O O O Si O Si O O O O O O O Si O O O Si O Si O O Si Si O O Si O Si O O Si Si O O O Si O Si O O Si O Si O O O O Hf Hf O Hf Hf O O O O O O O O Hf O O Hf Hf O Hf O Hf Hf O O O Hf O Hf Hf O Hf O Hf O O O O Hf O Hf Hf O Hf O Hf O Hf O O O O O O O O O O O O O O O Hf Hf Hf O O Pa O O Pa Pa O O Pa O O O O Eu O O O O Pa O O O Pa O O Eu O", "tags": "00010000110000011110000101110100111110010010011010111110110100111001111021121221221111122221212221111121122211212212122211121112221211222121211211111111111111111111111111", "positions_angstrom": [[8.595, 2.858, 5.394], [7.49, 2.323, 7.704], [4.572, 2.184, 7.988], [4.987, 5.768, 12.177], [8.938, 7.068, 8.645], [7.246, 3.088, 6.295], [4.482, 1.883, 6.399], [7.182, 4.684, 6.577], [0.336, 9.374, 13.107], [3.71, 10.205, 10.491], [0.291, 10.341, 8.058], [3.583, 8.041, 5.942], [9.866, 8.601, 6.352], [5.073, 6.066, 6.506], [10.054, 2.414, 5.996], [1.042, 5.807, 9.785], [7.483, 4.764, 14.304], [4.366, 2.632, 9.49], [5.157, 3.389, 14.19], [5.875, 2.416, 5.715], [7.478, 7.368, 6.544], [3.532, 6.531, 6.546], [8.811, 2.454, 8.626], [3.938, 6.234, 11.072], [6.568, 6.095, 7.081], [8.772, 3.708, 9.63], [1.751, 8.361, 10.146], [3.024, 1.006, 11.225], [2.935, 6.519, 8.067], [3.592, 4.947, 9.986], [10.207, 0.818, 5.658], [3.209, 9.513, 6.53], [7.948, 2.145, 14.078], [9.826, 8.794, 11.969], [1.71, 0.869, 14.377], [7.459, 0.786, 18.288], [9.018, 1.154, 9.522], [2.65, 5.409, 5.732], [6.499, 6.269, 8.702], [5.595, 2.793, 10.386], [4.184, 0.282, 6.154], [2.167, 3.931, 6.273], [2.488, 6.481, 11.808], [8.343, 9.506, 8.171], [10.048, 2.59, 7.606], [7.669, 6.841, 9.673], [2.943, 2.149, 10.037], [9.527, 10.202, 9.068], [8.086, 5.842, 10.843], [0.786, 3.398, 5.57], [8.519, 3.643, 13.509], [1.681, 10.277, 13.203], [9.818, 9.472, 10.484], [4.196, 7.59, 10.171], [1.244, 7.005, 10.894], [2.064, 4.099, 7.908], [3.241, 8.858, 9.701], [9.8, 3.945, 14.658], [1.741, 9.798, 5.934], [8.52, 4.317, 11.095], [8.673, 8.107, 7.376], [3.147, 9.31, 8.132], [10.405, 7.275, 11.715], [8.452, 9.526, 15.806], [6.95, 9.079, 11.658], [3.262, 2.797, 5.869], [2.335, 5.307, 8.978], [7.096, 8.179, 10.315], [7.423, 3.599, 12.066], [4.733, 9.185, 13.645], [8.317, 8.736, 12.536], [0.245, 10.005, 6.468], [3.811, 2.634, 24.081], [4.631, 2.629, 20.504], [3.144, 9.49, 13.267], [1.369, 2.633, 24.142], [8.825, 0.885, 19.936], [2.519, 4.383, 23.716], [9.019, 7.882, 22.127], [1.074, 9.74, 18.737], [-0.07, 6.132, 22.617], [9.06, 9.638, 24.077], [4.91, 6.168, 20.44], [9.947, 6.254, 16.037], [2.035, 5.907, 17.08], [2.46, 6.114, 20.38], [7.446, 6.241, 16.516], [9.059, 2.637, 24.08], [6.618, 2.635, 24.134], [2.518, 0.882, 23.715], [6.299, 0.885, 22.316], [4.932, 9.586, 20.472], [7.765, 4.384, 23.708], [3.681, 4.461, 20.055], [1.369, 9.631, 24.14], [-0.068, 2.634, 22.611], [9.021, 0.891, 22.124], [0.665, 2.618, 18.196], [3.623, 0.803, 20.05], [10.224, 9.578, 20.459], [4.986, 0.901, 18.65], [5.61, 0.018, 14.064], [2.518, 7.881, 23.717], [5.938, 9.753, 16.736], [1.078, 5.954, 18.944], [5.18, 6.135, 22.607], [6.294, 4.385, 22.317], [7.765, 7.884, 23.709], [2.447, 9.644, 20.228], [6.185, 2.607, 18.666], [3.771, 0.885, 22.13], [7.569, 2.579, 20.181], [6.618, 6.135, 24.133], [3.812, 9.637, 24.087], [8.795, 7.945, 20.018], [3.77, 7.889, 22.13], [3.515, 7.867, 20.091], [7.768, 0.885, 23.707], [1.047, 0.884, 22.326], [-0.066, 9.632, 22.61], [7.477, 4.293, 18.43], [8.78, 4.411, 20.019], [7.749, 6.197, 20.085], [5.181, 2.634, 22.608], [10.044, 4.621, 18.352], [2.089, 1.236, 18.837], [4.64, 8.02, 18.363], [1.045, 4.385, 22.33], [1.371, 6.132, 24.148], [3.814, 6.135, 24.084], [10.219, 6.159, 20.481], [6.619, 9.635, 24.135], [3.814, 1.641, 12.482], [9.506, 2.6, 16.954], [9.016, 4.391, 22.125], [3.767, 4.389, 22.127], [9.06, 6.134, 24.088], [6.742, 2.693, 16.653], [1.047, 7.879, 22.328], [8.732, 7.814, 16.713], [5.18, 9.636, 22.611], [6.187, 9.696, 18.773], [10.024, 7.991, 18.3], [6.296, 7.886, 22.318], [8.454, 4.243, 16.449], [2.018, 7.792, 18.687], [7.476, 8.113, 18.314], [1.139, 5.237, 15.224], [3.228, 2.328, 14.879], [6.856, 0.12, 11.349], [2.884, 4.506, 14.28], [5.272, 5.433, 14.319], [4.882, 4.197, 18.501], [10.144, 2.662, 20.27], [2.052, 9.498, 16.902], [1.973, 7.17, 14.916], [6.113, 6.155, 18.4], [1.649, 3.226, 16.345], [4.653, 7.992, 14.752], [5.616, 8.536, 12.439], [4.658, 5.893, 16.188], [3.16, 7.812, 16.526], [10.189, 0.701, 18.455], [1.938, 4.022, 19.139], [7.664, 9.669, 20.259], [6.998, 0.66, 15.8], [9.642, 4.139, 12.269], [1.581, 0.553, 11.749], [6.106, 1.833, 12.41], [4.478, 1.459, 16.016]]}, "run_times": ["melt and quench of 2 cells with the learned potential PET-MAD, 64 runs (170 atoms): 2,748 to 5,863 s each on 4 vCPUs (AMD EPYC, Intel Xeon).", "r²SCAN relaxation in VASP, 128 runs (170 atoms): 1,240 to 6,112 s each on 16 vCPUs (AMD EPYC, Intel Xeon).", "HSE06 single point in VASP, 4 runs (170 atoms): 1,778 to 3,280 s each on 16 vCPUs (AMD EPYC)."]}